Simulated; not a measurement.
{"formula": "Sr2CuAu3As4", "space_group": "P-4m2", "property": "Bader charges", "method": {"name": "r²SCAN, with Bader's analysis of the density", "program": "our DFT code", "known_error": "In our tests on over 100 crystals, our DFT code's and VASP's mean charges of an element differed by 0.01 e in the median, and by about 0.3 e at most, in perchlorates, where our DFT code's match a calculation with all the electrons."}, "notes": ["Sites are numbered by element in the order of the structure's list, and are given only where an element's atoms differ by 0.05 e or more.", "A Bader charge is not an oxidation state: in a salt it's usually smaller, and in an alloy it also counts how the atoms share the space.", "Our own script averages the atoms' charges, and gives any maximum of the density on a bond between two like atoms of a non-metal or metalloid to those atoms.", "Electrons between the atoms, as in an electride, count as an atom's unless the density has a maximum there.", "The values leave out spin–orbit coupling."], "values": {"mean_charges_e": {"Sr": 1.47, "Cu": 0.19, "Au": -0.57, "As": -0.35}, "charges_of_unlike_sites_e": {"Au1": -0.49, "Au2": -0.62, "As1": -0.16, "As2": -0.16, "As3": -0.54}, "mean_basin_volumes_Å3": {"Sr": 18.9, "Cu": 15.3, "Au": 24.1, "As": 22.1}}, "structure": {"cell": {"a": 4.432, "c": 10.885}, "sites": [["Sr", "2g", 0, 0.5, 0.2414], ["Cu", "1a", 0, 0, 0], ["Au", "1b", 0.5, 0.5, 0], ["Au", "2g", 0, 0.5, 0.6398], ["As", "1c", 0.5, 0.5, 0.5], ["As", "1d", 0, 0, 0.5], ["As", "2g", 0, 0.5, 0.8719]], "relaxed_in": "r²SCAN", "starting_structure": "a calculated one from the Alexandria database"}, "ground_state": {"method": "r²SCAN", "program": "our DFT code", "energy_above_hull_meV_per_atom": 97, "magnetic_order": "none"}, "run_times": {"this_property": ["Our DFT code, r²SCAN single point with Bader charges (10 atoms, 384 k-points): 32 s on 4 vCPUs (AMD EPYC)."]}}